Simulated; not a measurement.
{"formula": "LiAgIn2I4", "space_group": "P2/m", "property": "Bader charges", "method": {"name": "r²SCAN+rVV10, with Bader's analysis of the density", "program": "our DFT code", "known_error": "In our tests on over 100 crystals, our DFT code's and VASP's mean charges of an element differed by 0.01 e in the median, and by about 0.3 e at most, in perchlorates, where our DFT code's match a calculation with all the electrons."}, "notes": ["Sites are numbered by element in the order of the structure's list, and are given only where an element's atoms differ by 0.05 e or more.", "A Bader charge is not an oxidation state: in a salt it's usually smaller, and in an alloy it also counts how the atoms share the space.", "Our own script averages the atoms' charges, and gives any maximum of the density on a bond between two like atoms of a non-metal or metalloid to those atoms.", "The values leave out spin–orbit coupling.", "The remaining notes are on the crystal's structure and ground state.", "r²SCAN+rVV10 puts Cu's and Ag's filled d levels too high, so such a compound's gap is typically 1 to 2 eV too narrow, and can close."], "values": {"mean_charges_e": {"Li": 0.91, "Ag": 0.4, "In": 0.62, "I": -0.64}, "charges_of_unlike_sites_e": {"I1": -0.59, "I2": -0.68}, "mean_basin_volumes_Å3": {"Li": 4.4, "Ag": 21.3, "In": 31.3, "I": 44.9}}, "structure": {"cell": {"a": 7.674, "b": 4.42, "c": 8.303, "beta": 108.05}, "sites": [["Li", "1a", 0, 0, 0], ["Ag", "1e", 0.5, 0.5, 0], ["In", "1f", 0, 0.5, 0.5], ["In", "1g", 0.5, 0, 0.5], ["I", "2m", 0.2619, 0, 0.7901], ["I", "2n", 0.2331, 0.5, 0.2093]], "relaxed_in": "r²SCAN+rVV10", "starting_structure": "a calculated one from the Alexandria database"}, "ground_state": {"method": "r²SCAN+rVV10", "program": "our DFT code", "energy_above_hull_meV_per_atom": 79, "magnetic_order": "none"}, "run_times": {"this_property": ["Our DFT code, r²SCAN+rVV10 single point with Bader charges (8 atoms, 140 k-points): 37 s on 4 vCPUs (Intel Xeon)."]}}